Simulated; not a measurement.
{"formula": "Ba2Nb3WO12", "space_group": "R-3m", "property": "orbital make-up of the electronic states", "method": {"name": "r²SCAN+U (U = 3 eV on W), with Löwdin's projections of the states", "program": "our DFT code", "known_error": "In our tests on eleven compounds of Cr to Ni, VASP's U, which acts on other orbitals than our DFT code's, gave the d states 1 to 9 points more of the valence edge, in one made the lowest empty state another band's, and moved the d states' centre up by up to 0.4 eV and the anion's p down by up to 0.6 in the five where those were compared, while another choice of orbitals often changes a share by 10 to 60% of itself."}, "notes": ["Our DFT code projects the states on free atoms' orbitals, made orthogonal by Löwdin's method, and our own script averages over energy, so counts and shares are approximate.", "A shell's centre is the mean energy of the middle 80% of its filled states, over all its element's atoms, and its marks are the means around their 10% and 90% points. Its count includes its share of the bonds, so a formally empty shell has one too.", "What a shell has below the lowest energy that is counted, as in the 2s bands of N, O and F, is left out, so its count can be short.", "Energies are from the valence-band top, and states are counted down to −12 eV, or −17 for Ba 5p. A shell may have gaps between its marks, so its centre is a mean and needn't be a level. Weight in a distant band can pull a mark far out, and the centre too.", "The U lowers the filled states of the shell that it acts on and raises the empty ones, so these figures depend on its size.", "The shares of the highest filled and the lowest empty state are means over any states that are degenerate with them. Those within 0.3 eV can differ, since a flatter band nearby can outweigh that state.", "The rest of the states lies in shells that aren't named, such as most elements' outer s, or in no orbital, as between the atoms. Most metals' empty p shells aren't projected on, so their neighbours' counts and shares take in part of that weight.", "The empty d shell of Ba is projected on for the shares, and not for the counts.", "The d shell of Ba is wide enough to take in part of the neighbours' states, so its weight in the filled states can be too high.", "These states are calculated without spin–orbit coupling, which would split Ba 5p and W 5d.", "The remaining notes are on the crystal's structure and ground state.", "The gap in r²SCAN+U may be too narrow, but a U on Mo or W can also open a gap in a crystal that is really a metal.", "The magnetic orders were compared without spin–orbit coupling, which is strong on W, and can change which is lowest.", "r²SCAN+U can choose the wrong magnetic order, or give one to a crystal that really has none.", "A U can give moments to a compound with one d electron that really has none, as it does the metal SrVO₃, and VO₂, whose ions really pair."], "caution": "The crystal's structure or ground state is in some doubt; see the notes after the results.", "values": {"filled_shells": {"Ba 5p": {"electrons_per_atom": 5.9, "centre_eV": -13.46, "lower_mark_eV": -13.6, "upper_mark_eV": -13.3}, "Nb 4d": {"electrons_per_atom": 2.5, "centre_eV": -5.5, "lower_mark_eV": -6.9, "upper_mark_eV": -3.5}, "W 5d": {"electrons_per_atom": 3.2, "centre_eV": -5.16, "lower_mark_eV": -7.2, "upper_mark_eV": -0.2}, "O 2p": {"electrons_per_atom": 4.9, "centre_eV": -4.1, "lower_mark_eV": -6.5, "upper_mark_eV": -2.5}}, "shares_within_0.3_eV_of_the_valence_band_top_percent": {"W 5d": 53, "O 2p": 35, "Nb 4d": 4, "Ba 5d": 4, "the rest": 4}, "shares_within_0.3_eV_of_the_conduction_band_bottom_percent": {"Nb 4d": 49, "W 5d": 31, "O 2p": 14, "Ba 5d": 3, "the rest": 3}, "shares_of_the_highest_filled_state_percent": {"W 5d": 52, "O 2p": 36, "Ba 5d": 4, "Nb 4d": 4, "the rest": 3}, "shares_of_the_lowest_empty_state_percent": {"Nb 4d": 61, "W 5d": 26, "O 2p": 8, "Ba 5d": 1, "the rest": 5}}, "structure": {"cell": {"a": 7.42, "c": 17.767}, "sites": [["Ba", "6c", 0, 0, 0.3267], ["Nb", "9d", 0.5, 0, 0.5], ["W", "3a", 0, 0, 0], ["O", "18h", 0.1225, 0.8775, 0.1931], ["O", "18h", 0.1293, 0.8707, 0.9413]], "relaxed_in": "r²SCAN+U (U = 3 eV on W)", "starting_structure": "a calculated one from the Alexandria database"}, "ground_state": {"method": "r²SCAN+U", "program": "our DFT code", "energy_above_hull_meV_per_atom": 120, "magnetic_order": "antiferromagnetic"}, "notes_on_the_results": {"notes": ["The highest energy at which Ba 5p holds most of the states is −13.30 eV, and the next band begins 5.75 eV above that.", "The remaining notes are on the crystal's structure and ground state.", "The spins lie 7.3 Å or more apart and hardly couple, so they would be paramagnetic at all but the lowest temperatures.", "The electrons with a U may settle in several states, and this is the lowest that a search found in this cell.", "The ground state's band edges weren't searched for again with spin–orbit coupling, so its gap with that may be too wide."]}, "run_times": {"this_property": ["Our DFT code, r²SCAN+U single point with density of states, 2 runs (36 atoms, 4×4×4 k-mesh, 9×9×9 k-mesh for the density of states, spin-polarised): 1.7 min each on 16 vCPUs (AMD EPYC).", "Of these, the runs added for the analysis of the shells (methods run: r²SCAN+U) used 27 vCPU-minutes.", "Of these, the runs added for the analysis of the band edges (methods run: r²SCAN+U) used 27 vCPU-minutes.", "A calculation may also rest on runs that weren't added for it."]}}